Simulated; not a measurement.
{"formula": "Ca3Ce2ZrN6", "space_group": "C2/m", "property": "effective masses", "method": {"name": "r²SCAN without spin–orbit coupling or phonons, as the bare bands' conductivity masses, averaged over each edge's carriers at 300 K", "program": "The DFT code and BoltzTraP2 26.3.1"}, "notes": ["A carrier's mass is the harmonic mean over directions.", "The distance to the next band is the least at one k-point, among the states within 0.1 eV of the edge.", "Coordinates of k are in the reciprocal axes of the conventional cell.", "The remaining notes are on the crystal's structure and ground state.", "The gap in r²SCAN is typically 20 to 30% too narrow, by our tests."], "caution": "Some of these results are doubtful; see the notes after them.", "structure": {"cell": {"a": 6.028, "b": 10.447, "c": 6.002, "beta": 109.53}, "sites": [["Ca", "2a", 0, 0, 0], ["Ca", "4g", 0, 0.337, 0], ["Ce", "4h", 0, 0.167, 0.5], ["Zr", "2d", 0, 0.5, 0.5], ["N", "4i", 0.2535, 0, 0.7178], ["N", "8j", 0.2325, 0.3406, 0.7197]], "relaxed_in": "r²SCAN", "starting_structure": "a calculated one from the Alexandria database"}, "values": {"electron_mass_mₑ": 5.7, "electron_masses_by_direction_mₑ": {"at 4° from the normal to the ab plane": 3.3, "along b": 9.0, "at 4° from a": 9.1}, "electron_density_of_states_mass_mₑ": 9.0, "effective_density_of_conduction_states_at_300_K_per_cm3": 6.7e+20, "conduction_bottom_at": "near k = (0.72, 0, −0.39)", "distance_to_the_next_conduction_band_eV": 0.0, "hole_mass_mₑ": 1.4, "hole_masses_by_direction_mₑ": {"along b": 1.1, "along a": 1.1, "normal to the ab plane": 2.7}, "hole_density_of_states_mass_mₑ": 3.5, "effective_density_of_valence_states_at_300_K_per_cm3": 1.7e+20, "valence_top_at": "zone-boundary point k = (0, 1, 0)", "distance_to_the_next_valence_band_eV": 0.09}, "ground_state": {"method": "r²SCAN", "program": "dft", "energy_above_hull_meV_per_atom": 9, "magnetic_order": "none"}, "notes_on_the_results": {"notes": ["HSE06 puts the conduction bottom at zone-boundary point k = (0, 1, 0), so the electrons' masses may differ from these.", "The conduction band may be cerium's 4f, which r²SCAN misplaces."], "on_the_method": {"known_error": "We have no test on bands as narrow as its electrons', whose masses depend strongly on the functional, and whose real carriers often hop as small polarons."}}, "run_times": {"this_property": ["r²SCAN single point with band energies, 5 runs (12 atoms, 60 k-points): from 8 s (bands at 94 k-points) to 17 s (bands at 282 k-points) on 16 vCPUs, summing to 64 s.", "r²SCAN single point with band energies (12 atoms, 60 k-points, bands at 1 k-point): 14 s on 4 vCPUs (Intel Xeon).", "BoltzTraP2, band interpolation and Boltzmann transport (12 atoms, 13 bands, 612 irreducible k-points): 13 s on 4 vCPUs (AMD EPYC).", "Together these used 19 vCPU-minutes."]}}